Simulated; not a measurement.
{"material": "KNbO₃/PbHfO₃ on KNbO₃(001)", "family": "junctions of perovskite oxides", "design": {"substrate": "KNbO3", "face": "001", "first": "KNbO3", "second": "PbHfO3"}, "junction": "KNbO₃/PbHfO₃ on KNbO₃(001)", "structure": "perovskite", "substrate": "KNbO₃", "face": "(001)", "method": {"program": "dft", "version": "0.2.0 for most permittivities and relaxations of superlattices", "settings": "PAW at 520 eV. Each layer is relaxed in r²SCAN as a strained bulk crystal. Its band edges are those of a dielectric-dependent hybrid, which is PBE0 with its share of exact exchange set once to the inverse of the layer's electronic permittivity in r²SCAN. r²SCAN adds the shifts from a finer k-mesh and from spin–orbit coupling. The potentials at the atoms of an r²SCAN superlattice line up the two layers, whose middles are held while the interfaces relax, and the barriers are the mean of its two interfaces'."}, "check_against_measurements": {"summary": "The barrier for holes was compared with five measured junctions (Schafranek et al., 2011; Treske et al., 2015; Baniecki et al., 2017; Kim et al., 2019; Hoffmann et al., 2026), which are too few for a verdict. Two of the five are photoemission values that their authors think 0.3 and 0.4 eV too small, and two more junctions were left out since laboratories disagree. Its mean error was 0.58 eV in a value, more than the measured values' mean size of 0.34 eV, and 0.43 eV in a change between two junctions, which beats predicting no change (0.73 eV) only through one of the five. Two barriers calculated as 1.1 eV were measured as 0.16 and 0.30 eV, and one calculated as −0.54 eV as 0.15 eV. HSE06, which hadn't been chosen beforehand, did better on the same five, with 0.37 eV in a value and 0.16 eV in a change. The barrier for electrons did worse than predicting no change, with a mean error of 1.2 eV on six junctions, whose values were derived from valence offsets and gaps, or from tunnelling fits that their authors call underestimates (Kim et al., 2017 and 2019; Cho et al., 2021). Alloys and the gaps are unchecked.", "properties": {"barrier for holes": {"bar": "missed, with too few cases, an error in a change of 0.43 eV, against a bar of 0.35 and 0.73 for predicting no change, and an error in a value of 0.58 eV, against a bar of 0.17", "least_change_taken_as_resolved": "0.75 eV"}}, "failed": {"barrier for electrons": "an error in a change of 0.83 eV, against a bar of 0.13 and 0.27 for predicting no change"}}, "warnings": "An alloy is one small ordered cell, the interfaces are undoped, and the atoms don't vibrate. Whether a layer could be grown, or would relax its strain, separate or take another structure, is untested. Each bulk layer keeps a centre of inversion, so a ferroelectric is calculated unpolarised. The superlattice's free planes can polarise. In five junctions with a titanate, barring their moves in the plane changed the r²SCAN line-up by up to 0.05 eV. Relaxed in the DFT code's r²SCAN, eleven alloys' lattice constants lay from 0.1% below to 0.8% above the interpolated ones, so an alloy's strains can be out by that much. Two B cations in equal amounts are in rock-salt order, whose gap may be far from a random alloy's. The layers share an AO plane at one interface and a BO₂ plane at the other, and the barriers are the mean of the two. Those planes leave no charge even where the cations' valences differ, so any electron gas is left out.", "definitions": "The barrier for electrons is the second layer's conduction edge less the first's, and that for holes is the first's valence edge less the second's. Of the four methods, the last is the result, and the only one that the check against measurements speaks of. The substrate only sets the lattice in the plane. Strain is positive under tension, against a lattice that in an alloy is interpolated linearly between calculated ones.", "barriers_from_the_first_layer_into_the_second_eV": {"r²SCAN": {"electrons": 1.27, "holes": -0.504}, "HSE06": {"electrons": 1.206, "holes": -0.784}, "dielectric-dependent hybrid": {"electrons": 1.176, "holes": -0.715}, "that hybrid with spin–orbit coupling": {"electrons": 0.872, "holes": -0.704}}, "calculated_alignment": "staggered (type II)", "layers": [{"material": "KNbO₃", "is_an_ordered_model_of_an_alloy": false, "strains_along_the_cell_vectors_in_the_plane_percent": [0.0, 0.0], "principal_strains_in_the_plane_percent": [0.0, 0.0], "strain_along_the_growth_percent": 0.0, "mean_bonds_A": {"Nb–O": 1.998}, "mean_B_O_B_angles_degrees": {"in the plane": 180.0, "across the plane": 180.0}, "electronic_permittivity_r2scan": 5.73, "share_of_exact_exchange": 0.174, "orbitals_of_the_edges_r2scan": {"valence": {"O 2p": 1.0}, "conduction": {"Nb 4d": 1.0}}, "gap_eV": {"r²SCAN": 1.947, "HSE06": 2.828, "dielectric-dependent hybrid": 2.934, "that hybrid with spin–orbit coupling": 2.889}, "structure_before_relaxing_A": {"symbols": ["O", "O", "O", "O", "O", "O", "O", "O", "O", "O", "O", "O", "Nb", "Nb", "Nb", "Nb", "K", "K", "K", "K"], "cell": [[5.652, 0.0, 0.0], [0.0, 5.652, 0.0], [0.0, 0.0, 7.992]], "positions": [[1.2717, 1.5543, -0.199828], [4.0977, 1.2717, 0.199828], [1.5543, 4.3803, -0.199828], [4.3803, 4.0977, 0.199828], [0.28256, 0.0, 1.998], [2.54344, 2.826, 1.998], [1.2717, 1.5543, 4.195828], [4.0977, 1.2717, 3.796172], [1.5543, 4.3803, 4.195828], [4.3803, 4.0977, 3.796172], [-0.28256, 0.0, 5.994], [3.10856, 2.826, 5.994], [0.0, 0.0, 0.0], [2.826, 2.826, 0.0], [0.0, 0.0, 3.996], [2.826, 2.826, 3.996], [2.826, 0.0, 1.998], [0.0, 2.826, 1.998], [2.826, 0.0, 5.994], [0.0, 2.826, 5.994]]}, "structure_after_relaxing_A": {"symbols": ["O", "O", "O", "O", "O", "O", "O", "O", "O", "O", "O", "O", "Nb", "Nb", "Nb", "Nb", "K", "K", "K", "K"], "cell": [[5.652, 0.0, 0.0], [0.0, 5.652, 0.0], [0.0, 0.0, 7.992261]], "positions": [[1.413109, 1.412932, 7.992041], [4.239109, 1.413068, 0.00022], [1.412891, 4.238932, 7.992041], [4.238891, 4.239068, 0.00022], [-0.000508, -0.000347, 1.998065], [2.826508, 2.825653, 1.998065], [1.413109, 1.412932, 3.99635], [4.239109, 1.413068, 3.99591], [1.412891, 4.238932, 3.99635], [4.238891, 4.239068, 3.99591], [5.652508, 0.000347, 5.994196], [2.825492, 2.826347, 5.994196], [0.0, -0.0, 0.0], [2.826, 2.826, 0.0], [0.0, -0.0, 3.99613], [2.826, 2.826, 3.99613], [2.825328, -0.000307, 1.998065], [0.000672, 2.825693, 1.998065], [2.826672, 0.000307, 5.994196], [-0.000672, 2.826307, 5.994196]]}}, {"material": "PbHfO₃", "is_an_ordered_model_of_an_alloy": false, "strains_along_the_cell_vectors_in_the_plane_percent": [-2.79, -2.79], "principal_strains_in_the_plane_percent": [-2.79, -2.79], "strain_along_the_growth_percent": 2.72, "mean_bonds_A": {"Hf–O": 2.073}, "mean_B_O_B_angles_degrees": {"in the plane": 154.3, "across the plane": 170.1}, "electronic_permittivity_r2scan": 5.85, "share_of_exact_exchange": 0.171, "orbitals_of_the_edges_r2scan": {"valence": {"O 2p": 0.754, "Pb 6s": 0.239}, "conduction": {"O 2s": 0.148, "O 2p": 0.049, "Hf 5s": 0.01, "Hf 5d": 0.044, "Pb 6p": 0.746}}, "gap_eV": {"r²SCAN": 2.713, "HSE06": 3.251, "dielectric-dependent hybrid": 3.396, "that hybrid with spin–orbit coupling": 3.058}, "structure_before_relaxing_A": {"symbols": ["O", "O", "O", "O", "O", "O", "O", "O", "O", "O", "O", "O", "Hf", "Hf", "Hf", "Hf", "Pb", "Pb", "Pb", "Pb"], "cell": [[5.652, 0.0, 0.0], [0.0, 5.652, 0.0], [0.0, 0.0, 8.362598]], "positions": [[1.2717, 1.5543, -0.209071], [4.0977, 1.2717, 0.209071], [1.5543, 4.3803, -0.209071], [4.3803, 4.0977, 0.209071], [0.282592, 0.0, 2.090649], [2.543408, 2.826, 2.090649], [1.5543, 1.2717, 4.39037], [4.3803, 1.5543, 3.972228], [1.2717, 4.0977, 4.39037], [4.0977, 4.3803, 3.972228], [-0.282592, 0.0, 6.271948], [3.108592, 2.826, 6.271948], [0.0, 0.0, 0.0], [2.826, 2.826, 0.0], [0.0, 0.0, 4.181299], [2.826, 2.826, 4.181299], [2.826, 0.0, 2.090649], [0.0, 2.826, 2.090649], [2.826, 0.0, 6.271948], [0.0, 2.826, 6.271948]]}, "structure_after_relaxing_A": {"symbols": ["O", "O", "O", "O", "O", "O", "O", "O", "O", "O", "O", "O", "Hf", "Hf", "Hf", "Hf", "Pb", "Pb", "Pb", "Pb"], "cell": [[5.652, 0.0, 0.0], [0.0, 5.652, 0.0], [0.0, -0.048268, 8.445761]], "positions": [[1.097988, 1.679221, 8.350211], [3.923988, 1.098511, 0.095549], [1.728012, 4.505221, 8.350211], [4.554012, 3.924511, 0.095549], [0.181956, -0.012067, 2.11144], [2.644044, 2.813933, 2.11144], [1.728012, 1.074377, 4.31843], [4.554012, 1.703355, 4.127331], [1.097988, 3.900377, 4.31843], [3.923988, 4.529355, 4.127331], [5.470044, -0.036201, 6.33432], [3.007956, 2.789799, 6.33432], [0.0, -0.0, -0.0], [2.826, 2.826, 0.0], [0.0, -0.024134, 4.22288], [2.826, 2.801866, 4.22288], [2.769436, -0.012067, 2.11144], [0.056564, 2.813933, 2.11144], [2.882564, -0.036201, 6.33432], [-0.056564, 2.789799, 6.33432]]}}], "superlattice": {"thicknesses_A": {"KNbO₃": 22.0, "PbHfO₃": 27.4}, "atoms_held": [1, 3, 6, 8, 11, 14, 17, 20, 23, 26, 29, 31, 34, 36, 39, 42, 45, 48, 51, 53, 56, 59, 63, 66, 70, 73, 76, 79, 82, 85, 89, 92, 95, 98, 102, 105, 108, 111, 115, 118], "structure_before_relaxing_A": {"symbols": ["O", "O", "O", "O", "O", "O", "O", "O", "O", "O", "O", "O", "O", "O", "O", "O", "O", "O", "O", "O", "O", "O", "O", "O", "O", "O", "O", "O", "O", "O", "O", "O", "O", "Nb", "Nb", "Nb", "Nb", "Nb", "Nb", "Nb", "Nb", "Nb", "Nb", "Nb", "K", "K", "K", "K", "K", "K", "K", "K", "K", "K", "K", "O", "O", "O", "O", "O", "O", "O", "O", "O", "O", "O", "O", "O", "O", "O", "O", "O", "O", "O", "O", "O", "O", "O", "O", "O", "O", "O", "O", "O", "O", "O", "O", "O", "O", "O", "O", "O", "O", "O", "Hf", "Hf", "Hf", "Hf", "Hf", "Hf", "Hf", "Hf", "Hf", "Hf", "Hf", "Hf", "Hf", "Pb", "Pb", "Pb", "Pb", "Pb", "Pb", "Pb", "Pb", "Pb", "Pb", "Pb", "Pb", "Pb"], "cell": [[5.652, 0.0, 0.0], [0.0, 5.652, 0.0], [0.0, -0.156871, 49.427441]], "positions": [[1.413109, 1.256061, 49.427221], [1.413109, 1.412932, 7.992041], [1.413109, 1.412932, 15.984302], [4.239109, 1.413068, 7.992481], [4.239109, 1.413068, 15.984742], [1.412891, 4.082061, 49.427221], [1.412891, 4.238932, 7.992041], [1.412891, 4.238932, 15.984302], [4.238891, 4.239068, 7.992481], [4.238891, 4.239068, 15.984742], [5.651492, -0.000347, 1.998065], [5.651492, -0.000347, 9.990326], [5.651492, -0.000347, 17.982587], [2.826508, 2.825653, 1.998065], [2.826508, 2.825653, 9.990326], [2.826508, 2.825653, 17.982587], [1.413109, 1.412932, 3.99635], [1.413109, 1.412932, 11.988611], [1.413109, 1.412932, 19.980872], [4.239109, 1.413068, 3.99591], [4.239109, 1.413068, 11.988171], [4.239109, 1.413068, 19.980432], [1.412891, 4.238932, 3.99635], [1.412891, 4.238932, 11.988611], [1.412891, 4.238932, 19.980872], [4.238891, 4.239068, 3.99591], [4.238891, 4.239068, 11.988171], [4.238891, 4.239068, 19.980432], [0.000508, 0.000347, 5.994196], [0.000508, 0.000347, 13.986457], [2.825492, 2.826347, 5.994196], [2.825492, 2.826347, 13.986457], [2.825492, 2.826347, 21.978718], [-0.0, -0.0, 0.0], [-0.0, -0.0, 7.992261], [-0.0, -0.0, 15.984522], [2.826, 2.826, 7.992261], [2.826, 2.826, 15.984522], [-0.0, -0.0, 3.99613], [-0.0, -0.0, 11.988391], [-0.0, -0.0, 19.980652], [2.826, 2.826, 3.99613], [2.826, 2.826, 11.988391], [2.826, 2.826, 19.980652], [2.825328, -0.000307, 1.998065], [2.825328, -0.000307, 9.990326], [2.825328, -0.000307, 17.982587], [0.000672, 2.825693, 1.998065], [0.000672, 2.825693, 9.990326], [0.000672, 2.825693, 17.982587], [2.826672, 0.000307, 5.994196], [2.826672, 0.000307, 13.986457], [5.651328, 2.826307, 5.994196], [5.651328, 2.826307, 13.986457], [5.651328, 2.826307, 21.978718], [1.097988, 1.715422, 23.994608], [1.097988, 1.667154, 32.440369], [1.097988, 1.618886, 40.88613], [3.923988, 1.086444, 24.185707], [3.923988, 1.038176, 32.631468], [3.923988, 0.989908, 41.077229], [3.923988, 1.098511, 0.095549], [1.728012, 4.541422, 23.994608], [1.728012, 4.493154, 32.440369], [1.728012, 4.444886, 40.88613], [4.554012, 3.912444, 24.185707], [4.554012, 3.864176, 32.631468], [4.554012, 3.815908, 41.077229], [4.554012, 3.924511, 0.095549], [0.181956, -0.024134, 26.201598], [0.181956, -0.072402, 34.647359], [0.181956, -0.12067, 43.09312], [2.644044, 2.801866, 26.201598], [2.644044, 2.753598, 34.647359], [2.644044, 2.70533, 43.09312], [1.728012, 1.06231, 28.408588], [1.728012, 1.014042, 36.854349], [1.728012, 0.965774, 45.30011], [4.554012, 1.691288, 28.217489], [4.554012, 1.64302, 36.66325], [4.554012, 1.594752, 45.109011], [1.097988, 3.88831, 28.408588], [1.097988, 3.840042, 36.854349], [1.097988, 3.791774, 45.30011], [3.923988, 4.517288, 28.217489], [3.923988, 4.46902, 36.66325], [3.923988, 4.420752, 45.109011], [5.470044, -0.0, 21.978717], [5.470044, -0.048268, 30.424478], [5.470044, -0.096536, 38.870239], [5.470044, -0.144804, 47.316], [3.007956, 2.777732, 30.424478], [3.007956, 2.729464, 38.870239], [3.007956, 2.681196, 47.316], [-0.0, -0.012067, 24.090158], [-0.0, -0.060335, 32.535919], [-0.0, -0.108603, 40.98168], [2.826, 2.813933, 24.090158], [2.826, 2.765665, 32.535919], [2.826, 2.717397, 40.98168], [2.826, 2.826, 0.0], [-0.0, -0.036201, 28.313038], [-0.0, -0.084469, 36.758799], [-0.0, -0.132737, 45.20456], [2.826, 2.789799, 28.313038], [2.826, 2.741531, 36.758799], [2.826, 2.693263, 45.20456], [2.769436, -0.024134, 26.201598], [2.769436, -0.072402, 34.647359], [2.769436, -0.12067, 43.09312], [0.056564, 2.801866, 26.201598], [0.056564, 2.753598, 34.647359], [0.056564, 2.70533, 43.09312], [2.882564, -0.0, 21.978717], [2.882564, -0.048268, 30.424478], [2.882564, -0.096536, 38.870239], [2.882564, -0.144804, 47.316], [5.595436, 2.777732, 30.424478], [5.595436, 2.729464, 38.870239], [5.595436, 2.681196, 47.316]]}, "structure_after_relaxing_A": {"symbols": ["O", "O", "O", "O", "O", "O", "O", "O", "O", "O", "O", "O", "O", "O", "O", "O", "O", "O", "O", "O", "O", "O", "O", "O", "O", "O", "O", "O", "O", "O", "O", "O", "O", "Nb", "Nb", "Nb", "Nb", "Nb", "Nb", "Nb", "Nb", "Nb", "Nb", "Nb", "K", "K", "K", "K", "K", "K", "K", "K", "K", "K", "K", "O", "O", "O", "O", "O", "O", "O", "O", "O", "O", "O", "O", "O", "O", "O", "O", "O", "O", "O", "O", "O", "O", "O", "O", "O", "O", "O", "O", "O", "O", "O", "O", "O", "O", "O", "O", "O", "O", "O", "Hf", "Hf", "Hf", "Hf", "Hf", "Hf", "Hf", "Hf", "Hf", "Hf", "Hf", "Hf", "Hf", "Pb", "Pb", "Pb", "Pb", "Pb", "Pb", "Pb", "Pb", "Pb", "Pb", "Pb", "Pb", "Pb"], "cell": [[5.652, 0.0, 0.0], [0.0, 5.652, 0.0], [0.0, -0.156871, 49.427441]], "positions": [[1.300357, 1.304135, 49.230099], [1.413109, 1.412932, 7.992041], [1.454278, 1.409341, 15.984662], [4.239109, 1.413068, 7.992481], [4.282486, 1.411095, 15.990369], [1.473679, 4.205649, 49.288824], [1.412891, 4.238932, 7.992041], [1.455047, 4.238764, 15.980289], [4.238891, 4.239068, 7.992481], [4.281601, 4.235716, 15.985093], [5.684729, 0.017576, 1.965784], [5.651492, -0.000347, 9.990326], [5.666856, -0.013343, 17.984214], [2.805202, 2.787684, 2.038042], [2.826508, 2.825653, 9.990326], [2.823282, 2.828799, 17.978895], [1.414933, 1.372283, 4.0142], [1.413109, 1.412932, 11.988611], [1.396484, 1.401923, 19.986425], [4.253329, 1.377652, 3.994981], [4.239109, 1.413068, 11.988171], [4.21743, 1.407966, 19.942326], [1.409195, 4.209888, 3.999416], [1.412891, 4.238932, 11.988611], [1.385129, 4.226145, 20.003976], [4.244032, 4.214604, 3.982479], [4.238891, 4.239068, 11.988171], [4.202296, 4.247503, 19.976913], [-0.0021, -0.013576, 5.991868], [0.000508, 0.000347, 13.986457], [2.831882, 2.813492, 6.005098], [2.825492, 2.826347, 13.986457], [2.860389, 2.755089, 21.960008], [0.002503, 0.008161, 0.019738], [0.0, 0.0, 7.992261], [-0.110191, -0.001383, 15.984875], [2.826, 2.826, 7.992261], [2.713518, 2.826111, 15.98714], [0.00726, 0.12231, 4.023556], [0.0, 0.0, 11.988391], [0.129017, 0.002815, 19.983337], [2.828074, 2.951868, 3.975504], [2.826, 2.826, 11.988391], [2.951869, 2.83035, 19.985826], [2.835678, 0.027746, 1.990481], [2.825328, -0.000307, 9.990326], [2.833003, 5.4e-05, 17.974006], [0.005013, 2.857586, 1.994698], [0.000672, 2.825693, 9.990326], [0.005556, 2.824776, 17.977406], [2.829307, 0.027078, 6.0075], [2.826672, 0.000307, 13.986457], [5.65284, 2.8554, 6.007018], [5.651328, 2.826307, 13.986457], [5.71326, 2.839648, 22.004171], [1.14973, 1.69259, 24.1811], [1.097988, 1.667154, 32.440369], [1.095367, 1.616662, 40.857458], [3.960625, 1.106738, 24.092023], [3.923988, 1.038176, 32.631468], [3.913662, 0.980495, 41.049685], [4.185455, 1.286162, -0.11976], [1.755523, 4.554476, 23.924686], [1.728012, 4.493154, 32.440369], [1.718826, 4.437148, 40.919988], [4.535023, 3.960314, 24.19579], [4.554012, 3.864176, 32.631468], [4.545433, 3.819328, 41.085482], [4.375044, 4.175806, -0.035088], [0.18114, -0.154878, 26.20753], [0.181956, -0.072402, 34.647359], [0.166685, -0.024875, 43.094039], [2.679404, 2.955173, 26.206321], [2.644044, 2.753598, 34.647359], [2.661066, 2.606282, 43.086528], [1.732032, 1.067854, 28.34335], [1.728012, 1.014042, 36.854349], [1.754833, 0.941661, 45.329375], [4.548757, 1.685815, 28.200333], [4.554012, 1.64302, 36.66325], [4.575354, 1.606849, 45.177804], [1.10801, 3.897239, 28.462192], [1.097988, 3.840042, 36.854349], [1.078869, 3.763571, 45.227184], [3.915043, 4.536341, 28.262578], [3.923988, 4.46902, 36.66325], [3.920891, 4.427775, 45.088684], [5.544212, 0.011492, 21.957429], [5.482528, -0.004216, 30.425886], [5.470044, -0.096536, 38.870239], [5.535047, -0.256654, 47.304465], [3.000411, 2.73792, 30.425323], [3.007956, 2.729464, 38.870239], [2.954559, 2.784424, 47.277536], [0.042864, -0.007582, 24.10345], [0.0, -0.060335, 32.535919], [-0.003764, -0.109396, 40.981839], [2.844025, 2.830186, 24.101275], [2.826, 2.765665, 32.535919], [2.824475, 2.71514, 40.976365], [2.829864, 2.831372, -0.041232], [0.004287, -0.034344, 28.318184], [0.0, -0.084469, 36.758799], [0.007894, -0.132319, 45.216358], [2.832034, 2.795143, 28.316842], [2.826, 2.741531, 36.758799], [2.830598, 2.690563, 45.195104], [2.790908, -0.074462, 26.233368], [2.769436, -0.072402, 34.647359], [2.771043, -0.085699, 43.075392], [0.064408, 2.856125, 26.168624], [0.056564, 2.753598, 34.647359], [0.053563, 2.663258, 43.097949], [2.974828, 0.056554, 22.109971], [2.878335, -0.026575, 30.419203], [2.882564, -0.096536, 38.870239], [2.884184, -0.183223, 47.306791], [5.600032, 2.762152, 30.431182], [5.595436, 2.729464, 38.870239], [5.618906, 2.749428, 47.297506]]}}, "run_times": ["r²SCAN relaxation of a strained layer in the DFT code, 4 runs (20 atoms): 16 to 42 s each on 16 vCPUs (AMD EPYC, Intel Xeon).", "r²SCAN bands and permittivity of a strained layer in the DFT code, 2 runs (20 atoms): 78 to 106 s each on 16 vCPUs (AMD EPYC, Intel Xeon).", "r²SCAN, HSE06, dielectric-dependent hybrid and spin–orbit levels of a strained layer in the DFT code, 2 runs (20 atoms): 92 to 210 s each on 16 vCPUs (AMD EPYC).", "r²SCAN relaxation of the superlattice (120 atoms): 417 s on 16 vCPUs (AMD EPYC)."]}